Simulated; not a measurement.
{"formula": "TiRhPt2", "space_group": "P4/mmm", "property": "Bader charges", "method": {"name": "r²SCAN, with Bader's analysis of the density", "program": "our DFT code", "known_error": "In our tests on over 100 crystals, our DFT code's and VASP's mean charges of an element differed by 0.01 e in the median, and by about 0.3 e at most, in perchlorates, where our DFT code's match a calculation with all the electrons."}, "notes": ["A Bader charge is not an oxidation state: in a salt it's usually smaller, and in an alloy it also counts how the atoms share the space.", "Our own script averages the atoms' charges, and gives any maximum of the density on a bond between two like atoms of a non-metal or metalloid to those atoms.", "Electrons between the atoms, as in an electride, count as an atom's unless the density has a maximum there.", "The values leave out spin–orbit coupling."], "values": {"mean_charges_e": {"Ti": 1.65, "Rh": -0.28, "Pt": -0.69}, "mean_basin_volumes_Å3": {"Ti": 8.8, "Rh": 15.1, "Pt": 17.3}}, "structure": {"cell": {"a": 3.857, "c": 3.932}, "sites": [["Ti", "1a", 0, 0, 0], ["Rh", "1c", 0.5, 0.5, 0], ["Pt", "2e", 0, 0.5, 0.5]], "relaxed_in": "r²SCAN", "starting_structure": "a calculated one from the Alexandria database"}, "ground_state": {"method": "r²SCAN", "program": "our DFT code", "energy_above_hull_meV_per_atom": 0, "magnetic_order": "none"}, "run_times": {"this_property": ["Our DFT code, r²SCAN single point with Bader charges (4 atoms, 3,456 k-points): 19 s on 4 vCPUs (AMD EPYC)."]}}